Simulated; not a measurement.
{"formula": "Cs2Zn2F7", "space_group": "Cmmm", "property": "relaxed structure and formation energy", "method": {"name": "r²SCAN", "program": "dft", "known_error": "On oxides and halides in our tests, it missed measured formation enthalpies by 0.07 eV per atom and volumes by 1% on average. Its competing phases and elements may have used any of our builds. Put on one zero, their energies agreed within 0.13 meV per atom in nine of ten, but about one magnetic run in fifty ended in another state."}, "notes": ["A learned potential took the relaxation's first steps, and DFT finished it. No distortion of lower symmetry was looked for, except any that an order of spins or orbitals brings, so the crystal may be unstable against one.", "The hull is built from a list of measured and predicted phases of these elements, in the same method. Most of those were relaxed by a learned potential and then loosely by DFT, which in a few left the potential's cell as it was.", "The states at the Fermi level are averaged over about 0.1 eV.", "A label such as F1 counts that element's sites, in the structure's order.", "The formation energy is relative to bcc Cs, hcp Zn and F₂ molecules.", "Our list of phases has no other structure of this formula, so none was compared.", "Without a U, r²SCAN can turn an insulating oxide or halide with moments into a metal.", "r²SCAN can give a metal moments that are too large, or that the real one lacks, and can choose the wrong order."], "caution": "Some of these results are doubtful; see the notes after them.", "structure": {"cell": {"a": 7.941, "b": 12.643, "c": 3.891}, "sites": [["Cs", "4i", 0, 0.2755, 0], ["Zn", "4h", 0.25, 0, 0.5], ["F", "2c", 0.5, 0, 0.5], ["F", "4g", 0.2219, 0, 0], ["F", "8q", 0.2138, 0.144, 0.5]], "relaxed_in": "r²SCAN", "before_relaxation": {"source": "a calculated one from the Alexandria database", "space_group": "Cmmm", "cell": {"a": 8.238, "b": 12.884, "c": 3.951}, "sites": [["Cs", "4i", 0, 0.2659, 0], ["Zn", "4h", 0.2561, 0, 0.5], ["F", "2c", 0.5, 0, 0.5], ["F", "4g", 0.2188, 0, 0], ["F", "8q", 0.2214, 0.1447, 0.5]]}}, "values": {"formation_energy_eV_per_atom": -2.52, "energy_above_hull_meV_per_atom": 58, "cohesive_energy_eV_per_atom": 3.47, "band_gap_eV": 0.0, "states_at_fermi_level_per_eV_per_atom": 0.11, "unenhanced_sommerfeld_coefficient_mJ_per_K2_per_mol_of_atoms": 0.25, "density_g_per_cm3": 4.5, "volume_Å3_per_atom": 17.75, "magnetic_order": "antiferromagnetic", "kind_of_order_is_decided_in_this_method": false, "net_moment_μB_per_formula_unit": 0.0, "dimensions_of_bonding": 3, "is_polar": false, "nearest_neighbours_Å": {"Zn–F": 1.84, "Cs–F": 3.07}, "neighbours": {"Cs": "12 F at 3.07 to 3.60 Å [2 more F at 3.90 Å]", "Zn": "5 F (2 at 1.84, 2 at 1.96 and 1 at 1.98 Å) [ZnF₅ square pyramid]", "F1": "2 Zn at 1.98 Å (180° apart) and 4 Cs at 3.44 Å", "F2": "2 Zn at 1.96 Å (167° apart) and 2 Cs at 3.60 Å", "F3": "1 Zn at 1.84 Å and 4 Cs (2 at 3.07 and 2 at 3.16 Å)"}, "shortest_distances_of_other_pairs_Å": {"Cs–Cs": 3.89, "Zn–Zn": 3.89, "Cs–Zn": 3.97}, "lowest_mixture_of_other_formulas": [{"formula": "CsZn2F6", "space_group": "Fd-3m", "share_of_atoms": 0.468, "formation_energy_eV_per_atom": -2.483, "structure_is_by_analogy": true}, {"formula": "Cs2ZnF5", "space_group": "P4/mmm", "share_of_atoms": 0.312, "formation_energy_eV_per_atom": -2.551, "structure_is_from": "Alexandria"}, {"formula": "Cs4Zn3F10", "space_group": "Cmce", "share_of_atoms": 0.221, "formation_energy_eV_per_atom": -2.819, "structure_is_from": "the Materials Project"}], "energy_above_that_mixture_meV_per_atom": 58}, "notes_on_the_results": {"notes": ["Through its 5 F, Zn shares corners with 3 Zn (Zn–F–Zn 167 to 180°). That count leaves out Cs.", "The magnetic order is undecided, since the lowest states are too close to rank with confidence.", "Its electrons could fill whole bands, but these overlap the next by at least 0.92 eV."]}, "run_times": {"relaxation_and_ground_state": ["The learned potential PET-MAD, first guess at the structure, which DFT may not use (11 atoms): 16 s on 4 vCPUs (Intel Xeon).", "r²SCAN single point, 5 runs (11 atoms): from 9 s (144 k-points, light settings) to 29 s (144 k-points, spin-polarised, light settings) on 4 vCPUs (Intel Xeon), summing to 93 s.", "r²SCAN single point, 15 runs (spin-polarised): from 8 s (22 atoms, 72 k-points, light settings) to 40 s (22 atoms, 264 k-points) on 16 vCPUs, summing to 4.8 min.", "r²SCAN relaxation (11 atoms, 180 k-points, spin-polarised, 7 steps): 24 s on 16 vCPUs (Intel Xeon).", "r²SCAN single point with band energies (22 atoms, 264 k-points, bands at 132 k-points, spin-polarised): 34 s on 16 vCPUs (AMD EPYC).", "Together these used 1.7 vCPU-hours."]}}